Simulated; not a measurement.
{"series": "Crystals in Pm-3m with 1 Ti and 1 X in the primitive cell: Hall coefficients", "what_changes": "the element X, and at times its site or the structure's type", "about": "These values are gathered from the members' own records, and the series may have further members that aren't given here. A pair of members is compared in the methods that have both. The methods disagree on it if two put it in opposite orders, each by more than any stated margin, and it's otherwise too close to tell if one is within that margin. Signs are counted likewise. A percentage is null where the mean size is within the margin. Agreement between methods doesn't show that they're right.", "quantities": [{"quantity": "the mean weak-field Hall coefficient at 295 K, for equal mean free paths, in 1e-10 m³/C", "methods_and_checks": ["Plane-wave PAW DFT, on perfect crystals at zero pressure, some of which may really be disordered, or stable only at another pressure or temperature. The main method is r²SCAN. Every method takes the main one's 0 K lattice. The transport is semiclassical, and the scattering isn't calculated: all states are assumed to have equal paths. The mean is a third of the Hall tensor's trace, and is negative for electrons. Our Hall coefficients missed their lab check, which was fixed beforehand for equal paths. In 15 nonmagnetic compounds at room temperature, two of them silicides and none an aluminide, the main method's differed from the measured ones by a median 59%, with one sign wrong, and 5 of 14 elements' signs were wrong too. For equal times the compounds' differed by 57%, with no sign wrong. With the phonons' own scattering they differed by 39%, with no sign wrong, in the 14 that gave a value. Most of the measurements are of films or were read off figures, and three doubtful ones were left out. Other studies of three of our worst misses, which we looked for only afterwards, differ from those used by up to tenfold and lie nearer to ours, so these figures may overstate our errors up to twofold."], "members": [{"member": "TiBe (Pm-3m)", "note": "In HSE06 the program warned that its bands' small overlap may be far off, and that it may really have a gap. In HSE06 the program warned of a possible lower state, with a gap or unpaired spins, though true metals can get that warning too. None was searched for.", "r²SCAN": 14.4, "PBEsol": 16.6, "LAK": 13.1, "HSE06": 18.2}, {"member": "TiFe (Pm-3m)", "note": "In r²SCAN its bands' parts of the mean Hall coefficient for equal paths nearly cancel, so unequal scattering could change even its sign.", "r²SCAN": 3.31, "PBEsol": 2.79, "LAK": 3.92, "HSE06": 4.41}, {"member": "TiRu (Pm-3m)", "note": "In r²SCAN its bands' parts of the mean Hall coefficient for equal paths nearly cancel, so unequal scattering could change even its sign.", "r²SCAN": 2.21, "PBEsol": 1.98, "LAK": 2.46, "HSE06": 3.28, "r²SCAN with spin–orbit coupling": 2.18}, {"member": "TiRh (Pm-3m)", "note": "In HSE06 the program warned of a possible lower state, with a gap or unpaired spins, though true metals can get that warning too. None was searched for. Its lattice has imaginary harmonic phonons at 295 K in r²SCAN, PBEsol and RPBE, of up to 12i meV. Whether the real crystal keeps this structure wasn't calculated. In r²SCAN, PBEsol and RPBE the program warned that its phonons hadn't converged with their meshes.", "r²SCAN": -0.996, "PBEsol": -1.05, "LAK": -0.916, "HSE06": -0.884, "r²SCAN with spin–orbit coupling": -0.921}, {"member": "TiRe (Pm-3m)", "note": "In HSE06 the program warned of a possible lower state, with a gap or unpaired spins, though true metals can get that warning too. None was searched for.", "r²SCAN": 1.71, "PBEsol": 1.56, "LAK": 1.75, "HSE06": 1.76, "r²SCAN with spin–orbit coupling": 1.71}, {"member": "TiOs (Pm-3m)", "r²SCAN": 3.5, "PBEsol": 2.87, "LAK": 4.7, "HSE06": 6.61, "r²SCAN with spin–orbit coupling": 2.61}], "agreement": {"margin": 0.05, "all methods": {"on_each_member's_sign": {"agree": 6, "disagree": 0}, "on_each_pair's_order": {"agree": 15, "disagree": 0}}, "PBEsol against r²SCAN": {"on_each_member's_sign": {"agree": 6, "disagree": 0}, "on_each_pair's_order": {"agree": 15, "disagree": 0}, "mean_difference": 0.103, "mean_absolute_difference_as_percent_of_the_mean_size": 14.5, "mean_absolute_difference_in_changes_between_members_as_percent_of_their_mean_size": 18.7}, "LAK against r²SCAN": {"on_each_member's_sign": {"agree": 6, "disagree": 0}, "on_each_pair's_order": {"agree": 15, "disagree": 0}, "mean_difference": 0.147, "mean_absolute_difference_as_percent_of_the_mean_size": 13.3, "mean_absolute_difference_in_changes_between_members_as_percent_of_their_mean_size": 17.2}, "HSE06 against r²SCAN": {"on_each_member's_sign": {"agree": 6, "disagree": 0}, "on_each_pair's_order": {"agree": 15, "disagree": 0}, "mean_difference": 1.54, "mean_absolute_difference_as_percent_of_the_mean_size": 35.4, "mean_absolute_difference_in_changes_between_members_as_percent_of_their_mean_size": 33.3}, "r²SCAN with spin–orbit coupling against r²SCAN": {"on_each_member's_sign": {"agree": 4, "disagree": 0}, "on_each_pair's_order": {"agree": 6, "disagree": 0}, "mean_difference": -0.211, "mean_absolute_difference_as_percent_of_the_mean_size": 11.8, "mean_absolute_difference_in_changes_between_members_as_percent_of_their_mean_size": 20.9}}}, {"quantity": "the mean weak-field Hall coefficient at 295 K, for equal relaxation times, in 1e-10 m³/C", "methods_and_checks": ["Plane-wave PAW DFT, on perfect crystals at zero pressure, some of which may really be disordered, or stable only at another pressure or temperature. The main method is r²SCAN. Every method takes the main one's 0 K lattice. The transport is semiclassical, and the scattering isn't calculated: all states are assumed to have equal times. The mean is a third of the Hall tensor's trace, and is negative for electrons. Our Hall coefficients missed their lab check, which was fixed beforehand for equal paths. In 15 nonmagnetic compounds at room temperature, two of them silicides and none an aluminide, the main method's differed from the measured ones by a median 59%, with one sign wrong, and 5 of 14 elements' signs were wrong too. For equal times the compounds' differed by 57%, with no sign wrong. With the phonons' own scattering they differed by 39%, with no sign wrong, in the 14 that gave a value. Most of the measurements are of films or were read off figures, and three doubtful ones were left out. Other studies of three of our worst misses, which we looked for only afterwards, differ from those used by up to tenfold and lie nearer to ours, so these figures may overstate our errors up to twofold."], "members": [{"member": "TiBe (Pm-3m)", "note": "In HSE06 the program warned that its bands' small overlap may be far off, and that it may really have a gap. In HSE06 the program warned of a possible lower state, with a gap or unpaired spins, though true metals can get that warning too. None was searched for.", "r²SCAN": 6.8, "PBEsol": 5.33, "LAK": 7.95, "HSE06": 14.7}, {"member": "TiFe (Pm-3m)", "note": "In r²SCAN its bands' parts of the mean Hall coefficient for equal paths nearly cancel, so unequal scattering could change even its sign.", "r²SCAN": 7.27, "PBEsol": 5.5, "LAK": 8.63, "HSE06": 10.7}, {"member": "TiRu (Pm-3m)", "note": "In r²SCAN its bands' parts of the mean Hall coefficient for equal paths nearly cancel, so unequal scattering could change even its sign.", "r²SCAN": 4.76, "PBEsol": 4.14, "LAK": 5.19, "HSE06": 7.33, "r²SCAN with spin–orbit coupling": 4.7}, {"member": "TiRh (Pm-3m)", "note": "In HSE06 the program warned of a possible lower state, with a gap or unpaired spins, though true metals can get that warning too. None was searched for. Its lattice has imaginary harmonic phonons at 295 K in r²SCAN, PBEsol and RPBE, of up to 12i meV. Whether the real crystal keeps this structure wasn't calculated. In r²SCAN, PBEsol and RPBE the program warned that its phonons hadn't converged with their meshes.", "r²SCAN": -0.736, "PBEsol": -0.875, "LAK": -0.521, "HSE06": -0.406, "r²SCAN with spin–orbit coupling": -0.669}, {"member": "TiRe (Pm-3m)", "note": "In HSE06 the program warned of a possible lower state, with a gap or unpaired spins, though true metals can get that warning too. None was searched for.", "r²SCAN": 1.31, "PBEsol": 1.26, "LAK": 1.29, "HSE06": 1.33, "r²SCAN with spin–orbit coupling": 1.28}, {"member": "TiOs (Pm-3m)", "r²SCAN": 6.06, "PBEsol": 5.24, "LAK": 6.75, "HSE06": 9.54, "r²SCAN with spin–orbit coupling": 4.06}], "agreement": {"margin": 0.05, "all methods": {"on_each_member's_sign": {"agree": 6, "disagree": 0}, "on_each_pair's_order": {"agree": 13, "disagree": 2}}, "PBEsol against r²SCAN": {"on_each_member's_sign": {"agree": 6, "disagree": 0}, "on_each_pair's_order": {"agree": 15, "disagree": 0}, "mean_difference": -0.811, "mean_absolute_difference_as_percent_of_the_mean_size": 18.1, "mean_absolute_difference_in_changes_between_members_as_percent_of_their_mean_size": 22.1}, "LAK against r²SCAN": {"on_each_member's_sign": {"agree": 6, "disagree": 0}, "on_each_pair's_order": {"agree": 15, "disagree": 0}, "mean_difference": 0.638, "mean_absolute_difference_as_percent_of_the_mean_size": 14.3, "mean_absolute_difference_in_changes_between_members_as_percent_of_their_mean_size": 17.2}, "HSE06 against r²SCAN": {"on_each_member's_sign": {"agree": 6, "disagree": 0}, "on_each_pair's_order": {"agree": 14, "disagree": 1}, "mean_difference": 2.96, "mean_absolute_difference_as_percent_of_the_mean_size": 65.8, "mean_absolute_difference_in_changes_between_members_as_percent_of_their_mean_size": 86.0}, "r²SCAN with spin–orbit coupling against r²SCAN": {"on_each_member's_sign": {"agree": 4, "disagree": 0}, "on_each_pair's_order": {"agree": 5, "disagree": 1}, "mean_difference": -0.506, "mean_absolute_difference_as_percent_of_the_mean_size": 16.8, "mean_absolute_difference_in_changes_between_members_as_percent_of_their_mean_size": 26.1}}}, {"quantity": "the mean weak-field Hall coefficient at 295 K, for the phonons' own scattering, in 1e-10 m³/C", "methods_and_checks": ["Plane-wave PAW DFT, on perfect crystals at zero pressure, some of which may really be disordered, or stable only at another pressure or temperature. The main method is r²SCAN. The linearised Boltzmann equation was solved at 295 K, at each functional's own 0 K lattice and without spin–orbit coupling, with harmonic phonons and their couplings from density-functional perturbation theory. It leaves out thermal expansion, anharmonicity, defects and all other scattering. The mean is a third of the Hall tensor's trace, and is negative for electrons. Our Hall coefficients missed their lab check, which was fixed beforehand for equal paths. In 15 nonmagnetic compounds at room temperature, two of them silicides and none an aluminide, the main method's differed from the measured ones by a median 59%, with one sign wrong, and 5 of 14 elements' signs were wrong too. For equal times the compounds' differed by 57%, with no sign wrong. With the phonons' own scattering they differed by 39%, with no sign wrong, in the 14 that gave a value. Most of the measurements are of films or were read off figures, and three doubtful ones were left out. Other studies of three of our worst misses, which we looked for only afterwards, differ from those used by up to tenfold and lie nearer to ours, so these figures may overstate our errors up to twofold."], "members": [{"member": "TiBe (Pm-3m)", "note": "In HSE06 the program warned that its bands' small overlap may be far off, and that it may really have a gap. In HSE06 the program warned of a possible lower state, with a gap or unpaired spins, though true metals can get that warning too. None was searched for.", "r²SCAN": 12.8, "PBEsol": 17.5, "RPBE": 14.0}, {"member": "TiFe (Pm-3m)", "r²SCAN": 13.6, "PBEsol": 10.9, "RPBE": 13.9}, {"member": "TiRu (Pm-3m)", "r²SCAN": 9.32, "PBEsol": 7.72, "RPBE": 9.2}, {"member": "TiRh (Pm-3m)", "note": "In HSE06 the program warned of a possible lower state, with a gap or unpaired spins, though true metals can get that warning too. None was searched for. Its lattice has imaginary harmonic phonons at 295 K in r²SCAN, PBEsol and RPBE, of up to 12i meV. Whether the real crystal keeps this structure wasn't calculated. In r²SCAN, PBEsol and RPBE the program warned that its phonons hadn't converged with their meshes. There's no value in r²SCAN, PBEsol and RPBE."}, {"member": "TiRe (Pm-3m)", "note": "In HSE06 the program warned of a possible lower state, with a gap or unpaired spins, though true metals can get that warning too. None was searched for.", "r²SCAN": 1.63, "PBEsol": 1.53, "RPBE": 1.7}, {"member": "TiOs (Pm-3m)", "r²SCAN": 13.3, "PBEsol": 10.2, "RPBE": 12.7}], "agreement": {"margin": 0.05, "all methods": {"on_each_member's_sign": {"agree": 5, "disagree": 0}, "on_each_pair's_order": {"agree": 8, "disagree": 2}}, "PBEsol against r²SCAN": {"on_each_member's_sign": {"agree": 5, "disagree": 0}, "on_each_pair's_order": {"agree": 8, "disagree": 2}, "mean_difference": -0.56, "mean_absolute_difference_as_percent_of_the_mean_size": 24.1, "mean_absolute_difference_in_changes_between_members_as_percent_of_their_mean_size": 65.2}, "RPBE against r²SCAN": {"on_each_member's_sign": {"agree": 5, "disagree": 0}, "on_each_pair's_order": {"agree": 8, "disagree": 2}, "mean_difference": 0.17, "mean_absolute_difference_as_percent_of_the_mean_size": 4.5, "mean_absolute_difference_in_changes_between_members_as_percent_of_their_mean_size": 14.4}}}, {"quantity": "the transverse magnetoresistance at 295 K, in 10 T and for a path of 10 nm, in %", "methods_and_checks": ["Plane-wave PAW DFT, on perfect crystals at zero pressure, some of which may really be disordered, or stable only at another pressure or temperature. The main method is r²SCAN. Every method takes the main one's 0 K lattice. The transport is semiclassical, and the scattering isn't calculated: all states are assumed to have equal paths. It's a mean over three axes at right angles, and has no lab check."], "members": [{"member": "TiBe (Pm-3m)", "note": "In HSE06 the program warned that its bands' small overlap may be far off, and that it may really have a gap. In HSE06 the program warned of a possible lower state, with a gap or unpaired spins, though true metals can get that warning too. None was searched for.", "r²SCAN": 1.7, "PBEsol": 2.1, "LAK": 1.5, "HSE06": 1.8}, {"member": "TiFe (Pm-3m)", "r²SCAN": 0.61, "PBEsol": 0.91, "LAK": 0.57, "HSE06": 0.55}, {"member": "TiRu (Pm-3m)", "r²SCAN": 0.49, "PBEsol": 0.48, "LAK": 0.49, "HSE06": 0.55, "r²SCAN with spin–orbit coupling": 0.48}, {"member": "TiRh (Pm-3m)", "note": "In HSE06 the program warned of a possible lower state, with a gap or unpaired spins, though true metals can get that warning too. None was searched for. Its lattice has imaginary harmonic phonons at 295 K in r²SCAN, PBEsol and RPBE, of up to 12i meV. Whether the real crystal keeps this structure wasn't calculated. In r²SCAN, PBEsol and RPBE the program warned that its phonons hadn't converged with their meshes.", "r²SCAN": 0.85, "PBEsol": 0.84, "LAK": 0.89, "HSE06": 0.93, "r²SCAN with spin–orbit coupling": 0.68}, {"member": "TiRe (Pm-3m)", "note": "In HSE06 the program warned of a possible lower state, with a gap or unpaired spins, though true metals can get that warning too. None was searched for.", "r²SCAN": 0.32, "PBEsol": 0.36, "LAK": 0.31, "HSE06": 0.29, "r²SCAN with spin–orbit coupling": 0.17}, {"member": "TiOs (Pm-3m)", "r²SCAN": 0.76, "PBEsol": 0.71, "LAK": 0.9, "HSE06": 1.0, "r²SCAN with spin–orbit coupling": 0.57}], "agreement": {"margin": 0.01, "all methods": {"on_each_member's_sign": {"agree": 6, "disagree": 0}, "on_each_pair's_order": {"agree": 11, "disagree": 3, "too_close_to_tell": 1}}, "PBEsol against r²SCAN": {"on_each_member's_sign": {"agree": 6, "disagree": 0}, "on_each_pair's_order": {"agree": 13, "disagree": 2}, "mean_difference": 0.112, "mean_absolute_difference_as_percent_of_the_mean_size": 17.1, "mean_absolute_difference_in_changes_between_members_as_percent_of_their_mean_size": 39.7}, "LAK against r²SCAN": {"on_each_member's_sign": {"agree": 6, "disagree": 0}, "on_each_pair's_order": {"agree": 14, "disagree": 0, "too_close_to_tell": 1}, "mean_difference": -0.0117, "mean_absolute_difference_as_percent_of_the_mean_size": 9.1, "mean_absolute_difference_in_changes_between_members_as_percent_of_their_mean_size": 24.0}, "HSE06 against r²SCAN": {"on_each_member's_sign": {"agree": 6, "disagree": 0}, "on_each_pair's_order": {"agree": 13, "disagree": 1, "too_close_to_tell": 1}, "mean_difference": 0.065, "mean_absolute_difference_as_percent_of_the_mean_size": 12.1, "mean_absolute_difference_in_changes_between_members_as_percent_of_their_mean_size": 23.5}, "r²SCAN with spin–orbit coupling against r²SCAN": {"on_each_member's_sign": {"agree": 4, "disagree": 0}, "on_each_pair's_order": {"agree": 6, "disagree": 0}, "mean_difference": -0.13, "mean_absolute_difference_as_percent_of_the_mean_size": 21.5, "mean_absolute_difference_in_changes_between_members_as_percent_of_their_mean_size": 30.1}}}]}